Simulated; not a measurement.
{"formula": "C17H14O3", "space_group": "Cmc2_1", "property": "orbital make-up of the electronic states", "method": {"name": "r²SCAN+rVV10, with Löwdin's projections of the states", "program": "our DFT code", "known_error": "In our tests on 61 crystals, our DFT code and VASP agreed within 0.05 eV on a centre and 1 point on a share nine times in ten, but another choice of orbitals often changes a share by 10 to 60% of itself, and typically moves a centre by 0.1 eV, or by 0.3 for an early metal's d and 0.7 for a metal's p."}, "notes": ["Our DFT code projects the states on free atoms' orbitals, made orthogonal by Löwdin's method, and our own script averages over energy, so counts and shares are approximate.", "A shell's centre is the mean energy of the middle 80% of its filled states, over all its element's atoms, and its marks are the means around their 10% and 90% points. Its count includes its share of the bonds, so a formally empty shell has one too.", "What a shell has below the lowest energy that is counted, as in the 2s bands of N, O and F, is left out, so its count can be short.", "Energies are from the valence-band top, and states are counted down to −12 eV. A shell may have gaps between its marks, so its centre is a mean and needn't be a level. Weight in a distant band can pull a mark far out, and the centre too.", "The shares of the highest filled and the lowest empty state are means over any states that are degenerate with them. Those within 0.3 eV can differ, since a flatter band nearby can outweigh that state.", "The rest of the states lies in shells that aren't named, such as most elements' outer s, or in no orbital, as between the atoms.", "The remaining notes are on the crystal's structure and ground state.", "In a crystal of molecules, the gap in r²SCAN+rVV10 was typically 35 to 45% narrower than by G₀W₀ in our tests."], "values": {"filled_shells": {"C 2p": {"electrons_per_atom": 2.7, "centre_eV": -4.89, "lower_mark_eV": -9.2, "upper_mark_eV": -1.1}, "H 1s": {"electrons_per_atom": 0.7, "centre_eV": -5.29, "lower_mark_eV": -9.2, "upper_mark_eV": -3.0}, "O 2p": {"electrons_per_atom": 4.5, "centre_eV": -3.81, "lower_mark_eV": -7.7, "upper_mark_eV": -0.3}}, "shares_within_0.3_eV_of_the_valence_band_top_percent": {"C 2p": 56, "O 2p": 39, "H 1s": 3, "the rest": 2}, "shares_within_0.3_eV_of_the_conduction_band_bottom_percent": {"C 2p": 76, "O 2p": 18, "H 1s": 3, "the rest": 3}, "shares_of_the_highest_filled_state_percent": {"C 2p": 69, "O 2p": 26, "H 1s": 4, "the rest": 1}, "shares_of_the_lowest_empty_state_percent": {"C 2p": 72, "O 2p": 20, "H 1s": 4, "the rest": 4}}, "structure": {"cell": {"a": 29.46, "b": 5.97, "c": 6.826}, "sites": [["C", "4a", 0, 0.0192, 0], ["C", "8b", 0.0401, 0.3402, 0.419], ["C", "8b", 0.0423, 0.1214, 0.4911], ["C", "8b", 0.0786, 0.471, 0.3938], ["C", "8b", 0.0849, 0.0383, 0.5394], ["C", "8b", 0.1206, 0.385, 0.4434], ["C", "8b", 0.1243, 0.1666, 0.5157], ["C", "8b", 0.1691, 0.0642, 0.5588], ["C", "8b", 0.2097, 0.2161, 0.5681], ["H", "4a", 0, 0.1257, 0.1297], ["H", "4a", 0, 0.1375, 0.8766], ["H", "8b", 0.0751, 0.3619, 0.8339], ["H", "8b", 0.0884, 0.1308, 0.0954], ["H", "8b", 0.1503, 0.4896, 0.4251], ["H", "8b", 0.203, 0.3633, 0.6585], ["H", "8b", 0.2177, 0.2758, 0.4205], ["H", "8b", 0.2388, 0.1249, 0.6242], ["O", "4a", 0, 0.4392, 0.3653], ["O", "8b", 0.1729, 0.1382, 0.0831]], "relaxed_in": "r²SCAN+rVV10", "starting_structure": "a measured one from the Crystallography Open Database"}, "ground_state": {"method": "r²SCAN+rVV10", "program": "our DFT code", "energy_above_hull_meV_per_atom": 186, "magnetic_order": "none"}, "notes_on_the_results": {"notes": ["The remaining notes are on the crystal's structure and ground state.", "Its volume ends 8% smaller than in the measured structure from which it began. The calculation leaves out thermal and zero-point expansion."]}, "run_times": {"this_property": ["Our DFT code, r²SCAN+rVV10 single point with density of states (68 atoms, 100 k-points, 800-point k-mesh for the density of states): 6.2 min on 16 vCPUs (Intel Xeon)."]}}